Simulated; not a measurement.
{"formula": "Mg3SeS2", "space_group": "Immm", "property": "spin–orbit splittings at the band edges", "method": {"name": "r²SCAN with spin–orbit coupling", "program": "dft", "known_error": "In our tests on 11 semiconductors with no atom heavier than tellurium, r²SCAN's split-off energies were typically 5% under the measured ones (in Carrier and Wei, arXiv:cond-mat/0403409), while its gaps are usually too narrow, and its spin splittings have had only one test against measurement (Sakano et al., arXiv:1205.3005)."}, "notes": ["The bands, and so the gap, were made self-consistent with spin–orbit coupling, with no atom moved.", "The crystal has an inversion, which with time reversal keeps every level twofold, so no band's spins are split.", "Coordinates of k are in the reciprocal axes of the conventional cell.", "The remaining notes are on the crystal's structure and ground state.", "The gap in r²SCAN is typically 20 to 30% too narrow, by our tests."], "structure": {"cell": {"a": 3.74, "b": 5.301, "c": 11.234}, "sites": [["Mg", "2a", 0, 0, 0], ["Mg", "4i", 0, 0, 0.3255], ["Se", "2d", 0.5, 0, 0.5], ["S", "4j", 0.5, 0, 0.1666]], "relaxed_in": "r²SCAN", "starting_structure": "a calculated one from the Alexandria database"}, "values": {"r²SCAN_gap_without_the_coupling_eV": 2.97, "r²SCAN_gap_with_the_coupling_eV": 2.93, "valence_top_at": "Γ", "conduction_bottom_at": "zone-boundary point k = (0.5, 0, 0.5)", "valence_spin_splitting_meV": 0, "valence_spin_splitting_coefficient_α_eV_Å": 0, "conduction_spin_splitting_meV": 0, "conduction_spin_splitting_coefficient_α_eV_Å": 0}, "ground_state": {"method": "r²SCAN", "program": "dft", "energy_above_hull_meV_per_atom": 15, "magnetic_order": "none"}, "notes_on_the_results": {"notes": ["Without the coupling, neither edge is a threefold level that lies clear of the other bands, so no split-off energy is given."]}, "run_times": {"this_property": ["r²SCAN+SOC single point with band energies (6 atoms, 72 k-points, with a search for the band edges): 34 s on 16 vCPUs (AMD EPYC)."]}}